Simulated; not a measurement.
{"formula": "Mo2Pd9Zn", "space_group": "P4/mmm", "property": "relaxed structure and formation energy", "method": {"name": "r²SCAN", "program": "dft", "known_error": "On alloys and other crystals with few anions or none in our tests, it missed measured formation enthalpies by 0.05 eV per atom and volumes by 1.5% on average. Its competing phases and elements may have used any of our builds. Put on one zero, their energies agreed within 0.13 meV per atom in nine of ten, but about one magnetic run in fifty ended in another state."}, "notes": ["A learned potential took the relaxation's first steps, and DFT finished it. No distortion of lower symmetry was looked for, except any that an order of spins or orbitals brings, so the crystal may be unstable against one.", "The hull is built from a list of measured and predicted phases of these elements, in the same method. Most of those were relaxed by a learned potential and then loosely by DFT, which in a few left the potential's cell as it was.", "In our tests the cohesive energies of 22 transition metals missed by 0.4 eV per atom on average, and a compound carries its elements' errors in proportion.", "The states at the Fermi level are averaged over about 0.1 eV.", "A label such as Pd1 counts that element's sites, in the structure's order.", "The formation energy is relative to bcc Mo, fcc Pd (ferromagnetic in r²SCAN, unlike the real metal; the moments lower that metal by about 10 meV per Pd atom) and hcp Zn.", "Our list of phases has no other structure of this formula, so none was compared.", "r²SCAN can give a metal moments that are too large, or that the real one lacks, and can choose the wrong order."], "caution": "Some of these results are doubtful; see the notes after them.", "values": {"formation_energy_eV_per_atom": -0.124, "energy_above_hull_meV_per_atom": 60, "cohesive_energy_eV_per_atom": 4.26, "band_gap_eV": 0.0, "states_at_fermi_level_per_eV_per_atom": 0.61, "unenhanced_sommerfeld_coefficient_mJ_per_K2_per_mol_of_atoms": 1.44, "density_g_per_cm3": 11.33, "volume_Å3_per_atom": 14.84, "magnetic_order": "antiferromagnetic", "kind_of_order_is_decided_in_this_method": false, "net_moment_μB_per_formula_unit": 0.0, "dimensions_of_bonding": 3, "is_polar": false, "nearest_neighbours_Å": {"Mo–Pd": 2.68, "Pd–Pd": 2.75, "Pd–Zn": 2.75}, "neighbours": {"Mo": "12 Pd (4 at 2.68, 4 at 2.75 and 4 at 2.82 Å) [cuboctahedron]", "Pd1": "4 Zn at 2.75 Å and 8 Pd at 2.78 Å [cuboctahedron]", "Pd2": "8 Pd at 2.75 Å and 4 Mo at 2.82 Å [cuboctahedron]", "Pd3": "8 Pd (4 at 2.75 and 4 at 2.76 Å) and 4 Mo at 2.75 Å [cuboctahedron]", "Pd4": "2 Mo at 2.68 Å, 8 Pd (4 at 2.75, 2 at 2.76 and 2 at 2.78 Å) and 2 Zn at 2.78 Å [cuboctahedron]", "Zn": "12 Pd (4 at 2.75 and 8 at 2.78 Å) [cuboctahedron]"}, "shortest_distances_of_other_pairs_Å": {"Mo–Zn": 3.84, "Mo–Mo": 3.89, "Zn–Zn": 3.89}, "lowest_mixture_of_other_formulas": [{"formula": "MoPd8", "space_group": "I4/mmm", "share_of_atoms": 0.375, "formation_energy_eV_per_atom": -0.092, "structure_is_from": "Alexandria"}, {"formula": "MoPd2", "space_group": "Immm", "share_of_atoms": 0.375, "formation_energy_eV_per_atom": -0.079, "structure_is_from": "the Materials Project"}, {"formula": "Pd2Zn", "space_group": "Pnma", "share_of_atoms": 0.25, "formation_energy_eV_per_atom": -0.48, "structure_is_from": "the Materials Project"}], "energy_above_that_mixture_meV_per_atom": 60}, "structure": {"cell": {"a": 3.891, "c": 11.761}, "sites": [["Mo", "2g", 0, 0, 0.3262], ["Pd", "1c", 0.5, 0.5, 0], ["Pd", "2e", 0, 0.5, 0.5], ["Pd", "2h", 0.5, 0.5, 0.3348], ["Pd", "4i", 0, 0.5, 0.1689], ["Zn", "1a", 0, 0, 0]], "relaxed_in": "r²SCAN", "before_relaxation": {"source": "a calculated one from the Alexandria database", "space_group": "P4/mmm", "cell": {"a": 3.927, "c": 11.859}, "sites": [["Mo", "2g", 0, 0, 0.327], ["Pd", "1c", 0.5, 0.5, 0], ["Pd", "2e", 0, 0.5, 0.5], ["Pd", "2h", 0.5, 0.5, 0.3352], ["Pd", "4i", 0, 0.5, 0.1697], ["Zn", "1a", 0, 0, 0]]}}, "notes_on_the_results": {"notes": ["The magnetic order is undecided, since the lowest states are too close to rank with confidence."]}, "run_times": {"relaxation_and_ground_state": ["The learned potential PET-MAD, first guess at the structure, which DFT may not use (12 atoms): 9 s on 4 vCPUs (Intel Xeon).", "r²SCAN single point, 4 runs (12 atoms): from 13 s (256 k-points, light settings) to 35 s (256 k-points, spin-polarised, light settings) on 4 vCPUs (Intel Xeon), summing to 86 s.", "r²SCAN single point, 14 runs (spin-polarised): from 8 s to 65 s (both of those: 24 atoms, 128 k-points, light settings) on 16 vCPUs, summing to 6.3 min.", "r²SCAN relaxation (12 atoms, 200 k-points, spin-polarised, 5 steps): 11 s on 16 vCPUs (AMD EPYC).", "r²SCAN single point with band energies (24 atoms, 324 k-points, bands at 77 k-points, spin-polarised): 1.9 min on 16 vCPUs (Intel Xeon).", "Together these used 2.4 vCPU-hours."]}}